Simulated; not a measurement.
{"formula": "Al2TeS2", "space_group": "I4_1md", "property": "dielectric response", "method": {"name": "r²SCAN perturbation theory for the field, and r²SCAN+rVV10 finite displacements for the vibrations, at 0 K", "program": "dft", "known_error": "In our tests against measurements, in r²SCAN, electronic permittivities of main-group and closed-shell compounds were typically 4% too high (65 crystals), and static ones under 20 were 4% off (85, mostly measured at room temperature)."}, "notes": ["The indices and the reflectance, at normal incidence, hold well below the gap and above the vibrations, and the polarisability is by Clausius and Mossotti's relation. A single permittivity is a mean over directions, and the single index and the reflectance follow from the mean electronic permittivity. The principal indices are listed lowest first, and the birefringence is their spread.", "Tensors have x along a and y in the plane of a and b, and a Born tensor is that of the atom at its site's listed position, with a row for each direction of the field.", "The listed frequencies are harmonic, at Γ and transverse, with each degenerate set given once. Stability away from Γ wasn't calculated.", "The static permittivity is for a cell that keeps its shape, so it leaves out any part from a piezoelectric strain.", "The values leave out spin–orbit coupling.", "The remaining notes are on the crystal's structure and ground state.", "The gap in r²SCAN+rVV10 is typically 20 to 30% too narrow, by our tests."], "structure": {"cell": {"a": 7.061, "c": 10.098}, "sites": [["Al", "8b", 0, 0.2178, 0], ["Te", "4a", 0, 0, 0.5903], ["S", "8b", 0, 0.2592, 0.2234]], "relaxed_in": "r²SCAN+rVV10", "starting_structure": "a calculated one, made by putting other elements into a structure from the Materials Project or the Crystallography Open Database and relaxing it with the learned potential PET-OMat"}, "values": {"static_permittivity": 7.47, "electronic_permittivity": 5.2, "ionic_permittivity": 2.27, "refractive_index": 2.28, "principal_refractive_indices": [2.247, 2.298, 2.298], "birefringence": 0.051, "reflectance_below_the_gap": 0.152, "electronic_polarisability_Å3_per_formula_unit": 17.5, "static_permittivity_tensor": [[7.91, 0, 0], [0, 7.91, 0], [0, 0, 6.59]], "electronic_permittivity_tensor": [[5.28, 0, 0], [0, 5.28, 0], [0, 0, 5.05]], "born_charges_e": [{"site": "Al", "mean": 2.4, "tensor": [[1.75, 0, 0], [0, 3.26, 0.12], [0, 0.57, 2.19]]}, {"site": "Te", "mean": -1.27, "tensor": [[-2.08, 0, 0], [0, -0.76, 0], [0, 0, -0.97]]}, {"site": "S", "mean": -1.76, "tensor": [[-2.06, 0, 0], [0, -1.53, -0.39], [0, -0.45, -1.7]]}], "infrared_active_frequencies_cm-1": [62, 92, 146, 149, 244, 268, 359, 406, 406, 438, 483], "permittivity_that_each_adds": [0.2, 0.14, 0.03, 0.08, 0.0, 0.05, 1.22, 0.02, 0.29, 0.14, 0.09], "other_optical_frequencies_cm-1": [89, 93, 175, 244, 319, 336, 337, 444, 447], "highest_polar_longitudinal_frequency_cm-1": 503}, "ground_state": {"method": "r²SCAN+rVV10", "program": "dft", "energy_above_hull_meV_per_atom": 0, "magnetic_order": "none"}, "notes_on_the_results": {"notes": ["Of the 2.27 that the ions add to the mean permittivity, 1.22 comes from the vibration at 359 cm⁻¹ (kinetic energy 64% Al and 34% S), 0.29 from that at 406 cm⁻¹ (54% S and 46% Al) and 0.20 from that at 62 cm⁻¹ (84% Te). The polar vibrations' mean frequency, weighted by what each adds and taken over inverse squares, is 162 cm⁻¹.", "The lowest optical vibration's kinetic energy is 84% Te, and the highest one's 78% Al and 21% S."]}, "run_times": {"this_property": ["r²SCAN+rVV10 finite-difference Γ-point phonons with their ground state (10 atoms, 75 k-points): 39 s on 16 vCPUs (AMD EPYC).", "r²SCAN DFPT permittivity and Born charges with their ground state (10 atoms, 75 k-points, further k-points of its own for the field's response): 16 s on 16 vCPUs (AMD EPYC).", "Together these used 15 vCPU-minutes."]}}